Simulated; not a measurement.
{"material": "amorphous Hf₄₆Al₂₉Ta₂₅ oxide", "family": "amorphous high-κ oxides", "design": {"base": "Hf", "second": "Al", "second_percent": 29, "third": "Ta", "third_percent": 25, "fourth": null, "fourth_percent": 0, "nitrogen": 0}, "nominal_atomic_percent": {"Al": 9.73, "Hf": 15.44, "O": 66.44, "Ta": 8.39}, "method": "One cell of this glass, which learned potentials quenched from the melt and DFT then relaxed. One cell's values scatter about the glass's. Springs kept the hot anions from pairing. So fast a quench leaves more disorder than a real glass has, and the composition may really crystallise or unmix. VASP then calculated the cells in r²SCAN+rVV10 at one k-point, without spin. A learned potential proposes how the ions follow a strain or a field, and directions in which it slides are pinned. That can leave one cell's modulus a fifth too high. The moduli are Voigt's averages, an upper bound. Neighbours are counted within 1.32 times the cation's usual distance to its three nearest anions, and their means are over the cations. The mean bond length averages each kind of bond's median. The formation energy is from the elements' crystals and molecules, with no correction. The electrons' responses are plain r²SCAN's. The spectrum is of independent electrons on a finer mesh, with the empty bands raised by HSE06's shift. Tauc's line is fitted where α is 30,000 to 200,000 per cm, and no gap is given where it ends well below the cells' lowest transitions. The index is at 633 nm, from ε∞ in a finite field, with that spectrum's dispersion.", "check_against_measurements": {"summary": "Against measurements on dense films and bulk glasses of oxides and oxynitrides, this method's mean error, and its root-mean-square error in a change, were: density 1% low and 5% (45 cases); Young's modulus 18% low and 21% (29 cases); index 1% high and 3% (34 cases); dielectric constant κ 3% low and 37% (76 cases); Tauc gap 13% low and 23% (31 cases, and 1 with no value). Over amorphous materials of all sorts, they were 1% high and 2% for 50 bond lengths, and 1% high and 13% for 53 coordination numbers. No formation energy or thermal conductivity was compared.", "properties": {"density": {"bar": "met", "least_change_taken_as_resolved": "12%"}, "Young's modulus": {"bar": "missed, with an error in a change of 21% (23% among films), against a bar of 11% and 64% for predicting no change", "least_change_taken_as_resolved": "26%"}, "refractive index": {"bar": "missed, with an error in a change of 4.1% among films, against a bar of 3.5% and 19% for predicting no change", "least_change_taken_as_resolved": "7%"}, "dielectric constant κ": {"bar": "missed, with an error in a change of 37% (45% among films), against a bar of 15% and 90% for predicting no change", "least_change_taken_as_resolved": "57%"}, "Tauc gap": {"bar": "missed, with an error in a change of 23%, against a bar of 9% and 39% for predicting no change", "least_change_taken_as_resolved": "26%"}, "mean bond length": {"bar": "missed, with an error in a change of 2.7% among films, against a bar of 2% and 22% for predicting no change", "least_change_taken_as_resolved": "4%"}, "mean coordination number": {"bar": "missed, with an error in a change of 13% (15% among films), against a bar of 10% and 69% for predicting no change", "least_change_taken_as_resolved": "17%"}}}, "atoms_in_the_cell": {"Al": 9, "Hf": 15, "O": 66, "Ta": 9}, "density_g_per_cm3": 7.823, "mean_coordination": 6.0, "mean_bond_length_angstrom": 2.014, "formation_energy_ev_per_atom": -3.383, "static_dielectric_constant": 16.731, "refractive_index": 2.026, "tauc_gap_ev": 5.041, "electronic_dielectric_constant": 3.979, "hse06_gap_between_levels_at_gamma_ev": 4.663, "failures": ["It gave no elastic constants. They came out unstable, which this method's noise can cause."], "structure_from_the_learned_potential": {"cubic_cell_side_angstrom": 10.67, "positions_angstrom": {"Al": [[10.341, 10.243, 2.324], [6.86, 4.814, 7.937], [1.366, 1.703, 4.446], [0.228, 9.597, 5.125], [0.134, 7.315, 1.562], [1.215, 1.971, 1.685], [3.746, 1.857, 6.498], [8.124, 10.522, 4.111], [5.337, 9.014, 10.008]], "Hf": [[4.36, 9.109, 7.153], [10.246, 9.972, 9.822], [2.586, 7.574, 3.292], [7.107, 2.371, 5.424], [9.304, 6.826, 9.171], [2.44, 10.007, 1.167], [7.507, 7.935, 1.341], [4.443, 5.465, 6.305], [8.64, 5.336, 5.697], [8.047, 5.096, 2.338], [2.071, 7.741, 9.213], [10.035, 1.863, 6.624], [3.505, 1.227, 9.61], [0.826, 4.711, 4.09], [4.649, 0.57, 3.981]], "O": [[5.137, 7.369, 6.303], [7.071, 9.176, 3.198], [4.468, 4.416, 10.495], [2.432, 8.429, 7.224], [4.504, 2.349, 2.78], [6.69, 9.678, 0.376], [2.661, 5.911, 10.08], [8.233, 5.916, 7.675], [9.694, 9.61, 3.872], [0.968, 0.721, 3.003], [6.093, 9.547, 8.341], [7.437, 3.717, 9.19], [5.121, 2.295, 9.473], [2.284, 6.131, 4.903], [10.375, 8.349, 6.237], [6.047, 4.71, 1.43], [9.751, 0.07, 7.872], [0.67, 3.041, 5.452], [9.443, 4.717, 3.767], [3.734, 5.45, 2.315], [6.409, 1.774, 0.967], [2.751, 5.804, 7.514], [9.194, 6.805, 2.006], [5.276, 1.741, 5.742], [3.54, 9.921, 2.823], [7.477, 6.814, 5.113], [5.012, 9.633, 5.249], [10.614, 5.707, 5.808], [8.784, 1.216, 5.125], [2.978, 7.773, 1.07], [4.542, 7.44, 3.759], [9.092, 9.407, 1.024], [10.254, 2.647, 8.473], [0.155, 7.749, 10.477], [4.128, 10.21, 10.572], [3.622, 0.499, 7.674], [6.867, 3.854, 3.726], [1.637, 9.69, 9.65], [3.012, 1.371, 4.967], [7.881, 6.655, 10.524], [8.702, 3.444, 6.292], [4.243, 4.398, 4.668], [7.638, 9.493, 5.789], [1.09, 6.225, 2.616], [8.711, 8.811, 8.92], [5.183, 5.255, 8.303], [8.193, 3.666, 0.863], [4.112, 8.128, 9.007], [0.418, 0.25, 0.768], [2.666, 1.369, 0.833], [8.816, 1.039, 10.207], [3.664, 3.494, 7.112], [2.386, 2.93, 9.293], [0.541, 6.948, 8.15], [6.766, 6.67, 2.753], [5.538, 7.503, 0.439], [7.424, 1.209, 7.296], [0.95, 8.805, 2.176], [1.537, 3.122, 3.077], [0.178, 2.936, 0.687], [0.642, 0.523, 5.678], [6.427, 4.454, 6.27], [6.643, 0.93, 3.894], [10.062, 5.082, 9.868], [8.814, 0.758, 2.469], [1.664, 8.569, 4.762]], "Ta": [[5.027, 4.041, 3.07], [6.245, 3.366, 10.643], [1.171, 7.192, 6.295], [9.621, 3.333, 10.078], [7.859, 10.109, 7.525], [3.355, 4.431, 8.82], [7.788, 0.471, 0.948], [4.154, 6.236, 0.688], [6.18, 8.004, 4.467]]}}, "structure_relaxed_by_dft": {"cubic_cell_side_angstrom": 10.596, "positions_angstrom": {"Al": [[10.28, 10.203, 2.329], [6.806, 4.775, 7.827], [1.368, 1.679, 4.449], [0.234, 9.483, 5.114], [0.137, 7.297, 1.612], [1.22, 1.962, 1.686], [3.798, 1.841, 6.436], [8.063, 10.456, 4.081], [5.319, 8.984, 9.955]], "Hf": [[4.342, 9.035, 7.116], [10.17, 9.897, 9.797], [2.628, 7.512, 3.244], [7.05, 2.469, 5.209], [9.237, 6.737, 9.186], [2.437, 9.955, 1.17], [7.456, 7.955, 1.389], [4.337, 5.42, 6.211], [8.656, 5.343, 5.657], [8.001, 5.146, 2.187], [2.071, 7.68, 9.197], [9.902, 1.826, 6.59], [3.383, 1.179, 9.488], [0.822, 4.665, 4.056], [4.621, 0.548, 3.911]], "O": [[5.152, 7.295, 6.332], [7.038, 9.124, 3.18], [4.234, 4.22, 10.575], [2.42, 8.372, 7.207], [4.442, 2.32, 2.712], [6.646, 9.674, 0.42], [2.675, 5.841, 9.992], [8.184, 5.885, 7.654], [9.629, 9.555, 3.864], [1.03, 0.695, 2.998], [6.054, 9.507, 8.307], [7.391, 3.66, 9.063], [4.888, 2.429, 9.177], [2.357, 6.045, 4.911], [10.279, 8.216, 6.19], [5.975, 4.802, 1.268], [9.736, 10.569, 7.839], [0.611, 2.999, 5.408], [9.37, 4.724, 3.701], [3.688, 5.516, 2.294], [6.206, 1.763, 0.773], [2.712, 5.748, 7.493], [9.139, 6.899, 2.154], [5.333, 1.681, 5.689], [3.558, 9.757, 2.82], [7.5, 6.816, 5.116], [4.994, 9.573, 5.221], [0.023, 5.596, 5.803], [8.675, 1.253, 5.044], [2.989, 7.729, 1.013], [4.521, 7.336, 3.851], [9.022, 9.411, 1.062], [10.144, 2.594, 8.419], [0.15, 7.721, 10.454], [4.119, 10.175, 10.497], [3.601, 0.462, 7.569], [6.798, 3.848, 3.558], [1.661, 9.666, 9.605], [3.027, 1.362, 4.929], [7.932, 6.423, 0.099], [8.594, 3.447, 6.225], [4.242, 4.314, 4.575], [7.572, 9.463, 5.736], [1.098, 6.181, 2.612], [8.595, 8.707, 8.975], [5.156, 5.16, 8.361], [8.049, 3.551, 0.841], [4.097, 8.063, 8.974], [0.435, 0.273, 0.779], [2.663, 1.386, 0.817], [8.739, 1.044, 10.156], [3.633, 3.494, 6.976], [2.223, 2.836, 9.122], [0.51, 6.908, 8.147], [6.683, 6.634, 2.757], [5.581, 7.478, 0.392], [7.52, 1.211, 7.306], [0.976, 8.765, 2.181], [1.568, 3.099, 3.068], [0.13, 2.907, 0.742], [0.624, 0.494, 5.665], [6.326, 4.463, 6.169], [6.594, 0.953, 3.68], [10.018, 5.006, 9.839], [8.829, 0.835, 2.467], [1.663, 8.457, 4.743]], "Ta": [[4.948, 4.036, 2.937], [6.098, 3.371, 10.444], [1.204, 7.106, 6.288], [9.506, 3.261, 10.031], [7.825, 10.023, 7.507], [3.315, 4.292, 8.768], [7.703, 0.566, 1.012], [4.185, 6.178, 0.625], [6.168, 7.949, 4.487]]}}, "run_times": ["melt and quench on the learned potential PET-MAD-S 1.6 (with VASP's single points, to correct its pressure), 6 runs (98 to 101 atoms): 3,065 to 8,413 s each on 4 vCPUs (AMD EPYC, Intel Xeon).", "r²SCAN+rVV10 relaxation in VASP, 6 runs (98 to 101 atoms): 312 to 864 s each on 16 vCPUs (AMD EPYC).", "r²SCAN response to a field in VASP, 4 runs (98 to 101 atoms): 1,242 to 1,952 s each on 16 vCPUs (AMD EPYC).", "r²SCAN+rVV10 force constants in VASP, 4 runs (98 to 101 atoms): 544 to 1,030 s each on 16 vCPUs (AMD EPYC).", "r²SCAN+rVV10 elastic constants in VASP, 5 runs (98 to 101 atoms): 541 to 1,016 s each on 16 vCPUs (AMD EPYC, Intel Xeon).", "HSE06 levels in VASP, 4 runs (98 to 101 atoms): 132 to 184 s each on 16 vCPUs (AMD EPYC, Intel Xeon).", "r²SCAN optical spectrum in VASP, 4 runs (98 to 101 atoms): 437 to 1,141 s each on 16 vCPUs (AMD EPYC).", "r²SCAN+rVV10 elastic constants in VASP, with no result: 880 s on 16 vCPUs (AMD EPYC)."]}